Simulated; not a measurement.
{"step": "Ru(C2H5)Cp(CO)2* → Ru(CH3CH)Cp(CO)2* + H*", "covered_by": "(Cp)*, 3 in the cell, or 1.8 a nm²", "abbreviations": {"Cp": "cyclopentadienyl, C5H5"}, "face": "Ru(10-15)", "about": "Part of a network of reactions for the thermal atomic layer deposition of Ru on itself. The slab was cut from the crystal at rev-vdW-DF2's lattice (a = 2.711, c = 4.276 Å), and is 7.2 Å thick, with its lowest 50% of atoms held. It has narrow (0001) terraces, between steps of both close-packed sorts. In rev-vdW-DF2's tests of this slab with Cl, CO and an adatom, a finer k-mesh than the energies' moved an energy of adsorption by up to 0.01 eV (0.6%), a wider cell (where the site was the same) by 0.01 eV (0.6%), and more held layers by 0.13 eV (7.0%), where the percentages are of those energies' mean size.", "method": "Plane-wave PAW DFT in our DFT code. rev-vdW-DF2 made the structures and vibrations, from starts that learned potentials proposed, and r²SCAN+rVV10, optB88-vdW and RPBE are single points on those structures. optB88-vdW is close kin to rev-vdW-DF2, so their agreement shows little. RPBE has no dispersion, so it binds large fragments too weakly, to the slab and to each other. A star marks what is adsorbed. Energies are electronic, with no zero-point energy unless they say so. PET-MAD ran with D3 dispersion. The slab is Ru100, with its lowest 50 atoms held, in a cell of 1.69 nm² by 25 Å, with a dipole correction. Its k-mesh is 2×2 shifted for structures and 2×2 shifted for energies, which are extrapolated from a Gaussian smearing of 0.2 eV. Each energy had a search for lower electronic states. rev-vdW-DF2's also tested for a magnet, and the other methods have spin only where it found one. In a bond or a structure the slab's atoms are marked (s) and the layer's (l), and z is from the slab's highest atom under the layer alone. Atoms count as bonded within 1.22 times the sum of their covalent radii plus 0.1 Å, and hollows of different stacking aren't told apart. Wavenumbers are with the slab held still, so by the reduced mass the stretch of a bond to one of its atoms is too low, by up to about half where that atom is much the lighter. The layer is held still too, so the stretch of a heavy atom's bond to one of its light atoms can be several times too low. The layer's copies are spectators, and whatever the equation names is added to them. Every structure has that same count, which stay whole on the slab but are arranged anew, and its energy is taken against the layer alone, as its own search arranged it, which needn't be the lowest way. What is added can squeeze the spectators into the rest of a small cell, which can cost more than on a wide face at this coverage. Only a metal atom that is added, bare or in a complex, may bond to spectators, and not if one of its ligands is their like. Any other bond to one counts as another species, and so as another step. Whether such a layer would form, or last at a process's temperature, isn't tested here. Each reactant and product is at its lowest found, in a cell of its own with the whole layer. But Ru(C2H5)Cp(CO)2* was sought by landing the free molecule, so a lower form may lie behind a barrier. A path may pass through such a form, and the values still count from the given one.", "the_layer_alone_in_rev-vdW-DF2": {"copies_by_their_bonds": {"C to 1 Ru (×4); C to 2 Ru": 2, "C to 1 Ru (×5)": 1}}, "search": "The learned potential PET-MAD began 18 scans and 40 guesses with the bonds half made, tried tops in 64 further arrangements of the spectators, and refined the lowest. Another search began from a low pose of Ru(C2H5)Cp(CO)2* that DFT had relaxed, and DFT also tried pulling that apart. DFT tried only the lowest few paths, and a lower one may exist. Moves between sites, of the spectators too, are taken to be faster than the step.", "known_errors": ["Against 15 barriers of small molecules on Ru, Rh, Ir and NiAl, derived from measurements (three are those of functionals that match molecular beams, one of them RPBE), the mean absolute error was 0.41 eV (46% of the mean size) in rev-vdW-DF2, 0.50 (55%) in r²SCAN+rVV10, 0.35 (39%) in optB88-vdW and 0.16 (18%) in RPBE. On average rev-vdW-DF2 put the 7 from the gas 0.56 eV (77%) too low, the 5 splittings on the surface 0.29 eV (31%) too low and the 3 recombinations 0.28 eV (22%) too high. In rev-vdW-DF2, 29 differences between them of over 0.2 eV (0.87 on average) were 58% off, and 86% had the right sign. So rev-vdW-DF2 missed our pass mark (0.2 eV and 25%, with differences under 50% off and 85% right in sign). RPBE met it. Trends between faces are barely tested. No measured case had a halogen, a precursor or a large ligand, or was on Mo or a silicide.", "In all 26 whole reactions that were checked against tabulated enthalpies (of metal halides, carbonyls and RuO₄), all four methods put the way from the gaseous precursor to the film too far uphill, by a mean 1.6 to 1.9 eV a molecule (47% to 57% of the mean size). Their spread doesn't show this error, and how it's shared among the steps is unknown.", "That check is of clean faces. Among spectators only two values were checked, water's binding among O on Ru and CO's barrier to burning among O on Rh (with 0.44 of a layer, against the measured 0.5), and the mean absolute error was 0.18 eV (20% of the mean size) in rev-vdW-DF2, 0.33 (37%) in r²SCAN+rVV10, 0.18 (21%) in optB88-vdW and 0.27 (30%) in RPBE. These are too few for a pass.", "A lower arrangement may exist. A fragment that is no step's reactant has seldom had such a start.", "Of 161 random states and tops on covered faces, a search twice as long from another seed found one lower by over 0.1 eV for 29 (18%), by 1.12 eV at most, and only a higher one for 25. It found one for 1 of the 2 that had none.", "In 14 random cases with no spin in the narrower cells, VASP's r²SCAN+rVV10 gave the saddles' heights over their two ends within 0.008 eV of this program's on average (1.0% of their mean size), and 0.04 eV at worst."], "outcome": "The top is a saddle that was converged on DFT's forces, with a negative curvature along its mode. DFT relaxations from its two sides gave the structures before and after it. Those could stop at 0.05 eV/Å, so either may be a shelf and no true minimum.", "top_above_the_reactants_eV": {"covered": {"rev-vdW-DF2": 0.4, "r²SCAN+rVV10": 0.31, "optB88-vdW": 0.55, "RPBE": 0.39, "range": "0.24 eV, 58% of their mean size (0.24 eV without RPBE)"}}, "top_above_the_free_molecule_eV": {"covered": {"rev-vdW-DF2": -2.73, "r²SCAN+rVV10": -3.24, "optB88-vdW": -2.64, "RPBE": -0.15, "range": "3.09 eV, 141% of their mean size (0.60 eV without RPBE)", "signs": "agree"}, "clean": {"rev-vdW-DF2": -2.8, "r²SCAN+rVV10": -3.3, "optB88-vdW": -2.61, "RPBE": -0.45}}, "rise_of_the_top_from_the_clean_face_eV": {"rev-vdW-DF2": 0.07, "r²SCAN+rVV10": 0.06, "optB88-vdW": -0.04, "RPBE": 0.3, "range": "0.34 eV, 289% of their mean size (0.11 eV without RPBE)", "signs": "differ"}, "entrance": "PET-MAD pressed the molecule through the layer onto the slab and lifted it off in several ways, and DFT relaxed only the highest point of the lowest one or two, with the height of its centre held and springs that keep its bonds from stretching far, which can raise it. A point whose layer then moved by over 0.8 Å is passed over, so the easiest way in may be lower. It lay 3.8 Å from the slab, and at -0.28 eV against the free molecule in rev-vdW-DF2. So no clear barrier over the gas was seen, but the potential may hide one further in.", "rates": {"about": "By transition-state theory, at kT/h over the highest in free energy of the top and the two sides, with no tunnelling, diffusion or count of equivalent paths. Where two fragments meet, a constant is per site, and is to be multiplied by both coverages. The adsorbate's atoms vibrate harmonically on a rigid slab, with imaginary modes and those under 50 cm⁻¹ raised to that, which understates the entropy of what is loosely bound. They leave out the layer's own vibrations and the entropy of its arrangements. The products apart have no energy here, so no rise to them is counted.", "°C": [200, 300, 400], "forward": {"rev-vdW-DF2_zero_point_change_to_the_top_eV": -0.18, "rev-vdW-DF2_prefactor_over_the_top_at_300_°C_per_s": "1.4e+12", "log10_rate_constant_per_s": {"rev-vdW-DF2": [9.7, 10.1, 10.5], "r²SCAN+rVV10": [10.7, 11.0, 11.2], "optB88-vdW": [8.1, 8.9, 9.4], "RPBE": [9.8, 10.2, 10.5], "range": [2.6, 2.1, 1.8], "range_without_RPBE": [2.6, 2.1, 1.8]}}, "from_the_gas": {"about": "Of an ideal gas that is trapped at every collision, and then either leaves or takes this step, on 15 sites a nm². It assumes a free way to where the path begins, which may be a ready hole in the layer, so the real chance may be orders of magnitude lower.", "collisions_per_site_and_s_at_10_Pa": [5100.0, 4600.0, 4300.0], "log10_chance_per_collision_if_the_way_in_is_free": {"rev-vdW-DF2": [0.0, 0.0, 0.0], "r²SCAN+rVV10": [0.0, 0.0, 0.0], "optB88-vdW": [0.0, 0.0, 0.0], "RPBE": [-3.7, -4.2, -4.5], "range": [3.7, 4.2, 4.5], "range_without_RPBE": [0.0, 0.0, 0.0]}}}, "in_rev-vdW-DF2": {"apart": {"Ru(C2H5)Cp(CO)2*": "Ru to 2 Ru; C to 1 Ru (×2); O to 1 Ru", "H*": "H to 3 Ru"}, "along_the_path": {"before": {"eV_against_the_top_on_the_structures_mesh": -0.03, "parting_C2–H4_Å": 1.24, "bonded": "Ru to 2 Ru; C to 1 Ru (×2); H to 1 Ru; C to 3 Ru; O to 1 Ru (×2)"}, "top": {"eV_against_the_top_on_the_structures_mesh": 0.0, "parting_C2–H4_Å": 1.42, "bonded": "Ru to 2 Ru; C to 1 Ru (×2); H to 1 Ru; C to 3 Ru; O to 1 Ru (×2)"}, "after": {"eV_against_the_top_on_the_structures_mesh": -0.21, "parting_C2–H4_Å": 2.07, "bonded": "Ru to 2 Ru; C to 1 Ru (×2); H to 3 Ru; C to 3 Ru; O to 1 Ru (×2)"}}, "at_the_top": {"bonds_to_the_slab_Å": {"Ru1–Ru(s)": [2.69, 2.7], "C2–Ru(s)": [2.19], "H4–Ru(s)": [1.75], "C19–Ru(s)": [2.2, 2.22, 2.23], "O20–Ru(s)": [2.26], "C21–Ru(s)": [1.94], "O22–Ru(s)": [2.26]}, "own_bonds_Å": {"Ru1–C2": 2.12, "C2–C5": 1.52, "Ru1–C9": 2.32, "Ru1–C11": 2.29, "C9–C11": 1.42, "Ru1–C13": 2.26, "C11–C13": 1.43, "Ru1–C15": 2.25, "C13–C15": 1.43, "Ru1–C17": 2.28, "C9–C17": 1.43, "C15–C17": 1.43, "Ru1–C19": 2.0, "C19–O20": 1.25, "Ru1–C21": 2.05, "C21–O22": 1.23}, "bader_charge_e": -1.1, "bader_charges_e": {"Ru1": 0.72, "C2": -0.31, "C5": 0.01, "C9": -0.09, "C11": -0.09, "C13": -0.11, "C15": -0.1, "C17": -0.1, "C19": 0.35, "O20": -1.09, "C21": 0.56, "O22": -1.15}, "work_function_eV": {"the_layer_alone": 3.99, "with_it": 3.67}, "wavenumbers_cm-1": "589i 34 52 69 89 113 121 143 151 175 190 259 264 281 285 302 309 329 355 402 425 437 438 510 544 571 577 591 632 781 785 814 816 821 881 893 938 986 990 996 999 1033 1043 1044 1109 1238 1244 1331 1339 1344 1403 1406 1414 1421 1423 1489 1529 2824 2838 2924 2977 3132 3139 3150 3151 3170", "to_the_nearest_spectators_Å": ["H18–H(l) 2.36", "H3–H(l) 2.37", "O22–H(l) 2.42"], "structure_Å": "Ru1 0.00 0.00 2.40; C2 -0.19 -2.00 1.72; H3 -1.27 -2.17 1.59; H4 -0.05 -2.43 0.37; C5 0.44 -3.15 2.50; H6 0.53 -4.05 1.85; H7 -0.17 -3.45 3.36; H8 1.46 -2.91 2.86; C9 1.13 0.21 4.42; H10 2.20 0.03 4.51; C11 0.10 -0.76 4.56; H12 0.25 -1.80 4.81; C13 -1.16 -0.12 4.34; H14 -2.14 -0.59 4.39; C15 -0.90 1.26 4.04; H16 -1.65 2.01 3.82; C17 0.51 1.45 4.08; H18 1.04 2.38 3.87; C19 1.44 0.80 1.27; O20 2.50 1.42 1.49; C21 -1.60 0.33 1.17; O22 -2.75 -0.12 1.21; Ru(s) -0.34 1.33 0.08; Ru(s) 1.05 -1.08 0.17; Ru(s) 2.30 1.20 -0.75; Ru(s) -3.56 -0.45 -0.88; H(l) -0.41 3.52 2.39; H(l) -2.26 -4.21 2.30; H(l) -4.54 1.25 2.09"}}, "notes": ["Ru(C2H5)Cp(CO)2* is bound differently on the clean face (Ru to 4 Ru; C to 1 Ru (×4); O to 1 Ru (×2); C to 3 Ru), so the two faces' values are of unlike states."], "run_times": ["a search for a fragment's layers with the learned potential PET-MAD (200 atoms): 5,025 s on 16 vCPUs (AMD EPYC).", "anneals by molecular dynamics, and relaxations with a learned potential, and not DFT (130 atoms): 131 s on one shared H100.", "relaxations with a learned potential, and not DFT (130 atoms): 1 s on one shared H100.", "rev-vdW-DF2 relaxation of a slab in our DFT code, 4 runs (130 atoms): 871 to 1,435 s each on 16 vCPUs (AMD EPYC).", "rev-vdW-DF2 single point on a slab in our DFT code, with a search for lower electronic states, 3 runs (130 to 152 atoms): 138 to 930 s each on 16 vCPUs (AMD EPYC, Intel Xeon).", "a search for a fragment's poses with the learned potential PET-MAD (122 atoms): 2,779 s on 16 vCPUs (AMD EPYC).", "a search for a step's saddles with the learned potential PET-MAD, 3 runs (122 to 152 atoms): 2,431 to 3,678 s each on 16 vCPUs (AMD EPYC, Intel Xeon).", "a search for a fragment's poses among spectators with the learned potential PET-MAD (152 atoms): 1,951 s on 16 vCPUs (Intel Xeon).", "rev-vdW-DF2 search for a saddle and its ends in our DFT code, with the learned potential PET-MAD choosing the steps, 3 runs (152 atoms): 2,430 to 7,823 s each on 16 vCPUs (Intel Xeon).", "r²SCAN+rVV10 single point on a slab in our DFT code, with a search for lower electronic states, 2 runs (130 to 152 atoms): 356 to 363 s each on 16 vCPUs (AMD EPYC).", "optB88-vdW single point on a slab in our DFT code, with a search for lower electronic states, 2 runs (130 to 152 atoms): 110 to 126 s each on 16 vCPUs (AMD EPYC, Intel Xeon).", "RPBE single point on a slab in our DFT code, with a search for lower electronic states, 2 runs (130 to 152 atoms): 63 to 96 s each on 16 vCPUs (AMD EPYC).", "rev-vdW-DF2 force constants of an adsorbate by finite differences in our DFT code, 4 runs (152 atoms): 1,247 to 1,725 s each on 16 vCPUs (AMD EPYC)."]}